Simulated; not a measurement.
{"material": "amorphous SiO₂/largely crystalline HfO₂ with an oxide layer of 75% Ac and 25% Ce", "family": "dipole layers between amorphous silica and largely crystalline hafnia", "design": {"dopant": "Ac", "codopant": "Ce", "share": 25}, "added_cations_1e14_per_cm2": {"Ac": 5.44, "Ce": 1.81}, "method": "Learned potentials made this structure. NEP89 quenched the two films, and PET-MAD relaxed them, and then, with every mass set to 25 u, melted the middle of the stack at 5000 K, held it at 3200 K for 4.5 ps, cooled it to 1400 K in 9 ps and then to 100 K, and relaxed it. r²SCAN at 500 eV (PAW, Γ point, dipole correction) then relaxed it for up to 12 steps, towards 0.12 eV/Å. Atoms tagged 0 stayed where the potentials put them, and those tagged 2 moved as one body. The undoped stacks' and crystalline oxides' values were calculated beforehand in the DFT code, with the same PAW files. A threshold shift is the vacuum step of a blank, which is the same stack with a layer of HfO₂, less this stack's.", "check_against_measurements": "This method missed its check: for six elements, differences between mean shifts were 0.32 V off, where 0.25 was allowed and predicting no change gives 0.44. That supports a large change's direction, and not its size. The other quantities are unchecked. No measured shift was compared for Ac. No measured shift was compared for Ce.", "limits": "There is no silicon channel, gate metal or fixed charge, and the layer was put at the interface by hand. The potentials have no explicit long-range electrostatics. PET-MAD's energies favour large dipoles more than r²SCAN's do, so it probably exaggerates differences between layers. The slab's free faces can set its gap. The melt's height is fixed by an assumed volume for each oxide, which the added thickness mostly repeats.", "note": "This is one small glass. Its step scatters from glass to glass by 0.6 to 1.2 V, depending on the layer, so only the mean of many is a prediction. A state's shares are as the DFT code divides it among the atoms, and another division would give other shares.", "zero_of_the_shifts": "The blank only adds HfO₂ to HfO₂, which should shift nothing, yet its vacuum step lies 0.26 ± 0.05 V from that of the stack with no layer, for an unknown cause. So the zero of these shifts is unsure by about that much, and those from the blank were mostly more negative than the measured ones.", "threshold_shift_of_all_cells_V": {"mean": -0.518, "standard_error": 0.067, "cells": 126, "mean_from_the_stack_with_no_layer": -0.249}, "r2SCAN": {"vacuum_step_hafnia_less_silica_eV": 0.012, "slab_gap_eV": 1.138, "highest_filled_state_shares": {"Si": 0.0, "O": 0.95, "Hf": 0.05, "Ac": 0.0, "Ce": 0.0}, "lowest_empty_state_shares": {"Si": 0.0, "O": 0.03, "Hf": 0.0, "Ac": 0.0, "Ce": 0.97}, "threshold_shift_V": -2.033, "largest_force_left_eV_per_angstrom": 0.107, "dopants": {"Ac": {"effective_coordination_number": 6.16, "oxygen_bond_angstrom": 2.547, "share_of_its_oxygens_on_Si": 0.4, "share_of_its_oxygens_on_Hf": 0.63}, "Ce": {"effective_coordination_number": 3.95, "oxygen_bond_angstrom": 2.16, "share_of_its_oxygens_on_Si": 0.44, "share_of_its_oxygens_on_Hf": 0.56}}, "Si_O_Si_bridges": 41, "oxygens_on_one_Si": 14, "O_O_bonds": 0}, "structure_from_the_learned_potentials": {"cell_angstrom": [10.5, 10.5, 30.0], "elements": "Si O O Si O O Si O O O O O O O O O O O Si Si O Si O O O O Si Si O O Si O O Si Si O Si O Si Si O O O O Si Si O O O O O O O Si Si O O O Si Si Si O O Si O O O Si O O O Si O Hf Hf O Hf O O O Hf O O Hf O O O O O O Hf Hf Hf O O O O Hf O Hf Hf O O Hf Hf O O Hf O Hf Hf O Hf O Hf O Hf O O O O O Hf O O Hf O O O Hf O O O O O O O O O O O Hf O Hf O O Ac Ac O O O O Ce O Ac O Ac O Ac Ac O O O O Ce", "tags": "110110010111001001101111011001000100010100000111100100100011011010001010111222122112212221121211222211121221122221121111221122121121211221221112111111111111111111111", "positions_angstrom": [[4.086, 10.002, 11.668], [3.632, 6.878, 9.79], [6.627, 9.704, 5.54], [7.106, 1.412, 15.769], [0.528, 3.584, 16.074], [6.718, 4.893, 7.734], [4.509, 2.993, 8.447], [5.862, 2.968, 9.381], [7.6, 8.615, 7.832], [1.698, 2.096, 13.62], [5.178, 6.123, 11.667], [8.653, 9.74, 9.755], [5.556, 5.339, 5.397], [1.045, 4.351, 6.058], [4.078, 9.951, 10.043], [8.348, 3.036, 8.397], [1.243, 9.675, 5.671], [7.739, 4.45, 10.384], [5.476, 6.01, 13.278], [0.204, 8.68, 6.448], [8.797, 9.0, 14.674], [9.957, 7.934, 14.309], [4.196, 8.399, 11.95], [4.049, 2.6, 12.416], [4.457, 6.346, 7.516], [5.435, 0.126, 12.269], [4.801, 7.41, 10.785], [7.862, 9.688, 6.617], [9.864, 2.401, 6.36], [6.142, 4.566, 13.375], [4.021, 10.445, 8.557], [7.293, 3.114, 5.949], [2.915, 6.08, 5.424], [0.68, 2.259, 9.819], [3.371, 5.82, 8.579], [4.822, 3.277, 6.868], [7.117, 3.914, 8.978], [8.456, 7.281, 10.21], [1.555, 5.878, 6.313], [9.21, 4.287, 11.214], [3.652, 4.265, 8.997], [3.831, 10.454, 5.436], [1.917, 5.953, 7.894], [3.85, 1.557, 8.646], [6.113, 4.17, 6.395], [9.816, 7.261, 11.123], [6.116, 8.175, 10.076], [9.95, 3.001, 10.565], [0.804, 8.762, 14.753], [1.891, 1.73, 6.289], [5.171, 9.845, 7.575], [0.348, 0.649, 9.588], [8.015, 0.734, 7.106], [0.844, 2.901, 6.794], [2.621, 1.922, 12.304], [9.223, 9.119, 5.939], [2.683, 10.059, 7.721], [0.941, 3.118, 8.407], [10.29, 9.616, 9.46], [7.624, 8.462, 9.452], [2.395, 0.167, 6.234], [4.303, 6.132, 14.402], [6.366, 10.466, 15.454], [8.362, 2.306, 6.926], [2.758, 0.241, 12.195], [4.749, 7.971, 5.518], [0.517, 7.113, 6.056], [4.431, 6.442, 5.902], [1.896, 2.337, 10.876], [0.293, 8.938, 8.055], [0.832, 4.62, 19.204], [5.069, 9.499, 5.976], [10.112, 7.352, 20.922], [8.223, 1.915, 20.704], [6.051, 9.296, 20.33], [3.686, 9.209, 22.784], [4.804, 7.461, 23.072], [6.169, 0.458, 24.545], [4.801, 7.591, 20.965], [3.685, 5.714, 22.784], [4.802, 0.46, 23.07], [5.061, 5.621, 18.744], [8.408, 3.743, 17.079], [7.467, 9.203, 24.173], [3.686, 2.212, 22.782], [10.203, 0.772, 20.918], [8.937, 5.707, 22.784], [6.213, 2.204, 22.586], [8.611, 0.454, 24.595], [2.992, 4.835, 17.189], [4.427, 6.26, 16.393], [2.219, 9.208, 24.177], [0.721, 2.476, 20.162], [3.362, 3.962, 24.596], [4.356, 2.98, 18.464], [6.908, 9.662, 18.47], [8.611, 3.952, 24.594], [4.801, 3.962, 23.07], [8.616, 7.456, 24.601], [7.464, 2.203, 24.171], [1.872, 9.382, 16.555], [2.544, 6.611, 19.601], [6.572, 2.528, 19.762], [2.216, 2.21, 24.172], [6.139, 6.001, 20.419], [0.92, 3.96, 24.546], [8.938, 9.203, 22.784], [3.16, 4.706, 19.237], [4.37, 9.224, 18.949], [10.055, 7.455, 23.076], [10.051, 3.955, 23.071], [0.967, 9.199, 22.593], [7.466, 5.704, 24.173], [4.81, 4.255, 20.926], [5.4, 9.66, 17.185], [3.368, 7.462, 24.603], [4.632, 2.307, 20.325], [9.257, 2.024, 19.002], [7.673, 4.976, 19.588], [0.834, 0.693, 16.098], [6.215, 9.202, 22.589], [6.174, 7.456, 24.546], [6.572, 3.766, 17.993], [2.692, 7.512, 16.523], [6.17, 3.958, 24.544], [2.216, 5.71, 24.176], [4.731, 0.392, 20.946], [0.963, 2.204, 22.588], [9.735, 3.69, 20.982], [9.981, 2.28, 17.14], [6.214, 5.705, 22.588], [5.532, 7.887, 16.484], [0.964, 5.704, 22.59], [9.837, 6.513, 15.025], [1.246, 2.039, 18.262], [3.362, 0.461, 24.595], [8.936, 2.203, 22.78], [2.648, 3.01, 20.382], [0.925, 7.455, 24.551], [0.92, 0.46, 24.546], [7.628, 0.08, 20.772], [9.666, 5.64, 19.984], [7.297, 7.652, 20.273], [10.052, 0.454, 23.071], [5.957, 4.851, 16.407], [6.338, 1.905, 17.096], [7.988, 4.822, 14.863], [2.751, 2.39, 16.26], [6.964, 2.442, 14.56], [0.285, 8.452, 10.528], [3.534, 10.479, 16.542], [9.624, 6.75, 18.367], [6.945, 9.305, 13.515], [8.064, 0.376, 12.84], [9.319, 9.108, 19.447], [10.129, 5.653, 11.082], [10.243, 0.662, 13.945], [1.224, 9.151, 18.419], [6.378, 2.474, 12.251], [0.783, 5.917, 16.905], [8.812, 3.884, 12.704], [8.73, 1.171, 15.947], [9.701, 7.705, 12.684], [6.66, 7.094, 13.642], [2.695, 8.497, 20.196]]}, "structure_after_r2SCAN": {"cell_angstrom": [10.5, 10.5, 30.0], "elements": "Si O O Si O O Si O O O O O O O O O O O Si Si O Si O O O O Si Si O O Si O O Si Si O Si O Si Si O O O O Si Si O O O O O O O Si Si O O O Si Si Si O O Si O O O Si O O O Si O Hf Hf O Hf O O O Hf O O Hf O O O O O O Hf Hf Hf O O O O Hf O Hf Hf O O Hf Hf O O Hf O Hf Hf O Hf O Hf O Hf O O O O O Hf O O Hf O O O Hf O O O O O O O O O O O Hf O Hf O O Ac Ac O O O O Ce O Ac O Ac O Ac Ac O O O O Ce", "tags": "110110010111001001101111011001000100010100000111100100100011011010001010111222122112212221121211222211121221122221121111221122121121211221221112111111111111111111111", "positions_angstrom": [[4.114, 9.958, 11.677], [3.627, 6.871, 9.781], [6.627, 9.704, 5.54], [7.249, 1.407, 15.743], [0.556, 3.619, 15.959], [6.718, 4.893, 7.734], [4.509, 2.993, 8.447], [5.872, 2.959, 9.362], [7.6, 8.615, 7.832], [1.802, 2.118, 13.575], [5.213, 6.079, 11.622], [8.639, 9.755, 9.74], [5.556, 5.339, 5.397], [1.045, 4.351, 6.058], [4.144, 9.968, 10.041], [8.348, 3.036, 8.397], [1.243, 9.675, 5.671], [7.764, 4.49, 10.345], [5.522, 5.927, 13.232], [0.204, 8.68, 6.448], [8.842, 8.972, 14.705], [10.027, 7.961, 14.25], [4.146, 8.35, 11.912], [4.136, 2.511, 12.238], [4.457, 6.346, 7.516], [5.472, 0.008, 12.324], [4.805, 7.376, 10.782], [7.862, 9.688, 6.617], [9.864, 2.401, 6.36], [6.141, 4.467, 13.353], [4.021, 10.445, 8.557], [7.293, 3.114, 5.949], [2.915, 6.08, 5.424], [0.687, 2.259, 9.806], [3.371, 5.82, 8.579], [4.822, 3.277, 6.868], [7.117, 3.914, 8.978], [8.48, 7.293, 10.172], [1.555, 5.878, 6.313], [9.242, 4.325, 11.165], [3.652, 4.265, 8.997], [3.831, 10.454, 5.436], [1.917, 5.953, 7.894], [3.85, 1.557, 8.646], [6.113, 4.17, 6.395], [9.835, 7.285, 11.094], [6.119, 8.156, 10.069], [9.964, 3.032, 10.508], [0.861, 8.833, 14.645], [1.891, 1.73, 6.289], [5.171, 9.845, 7.575], [0.322, 0.662, 9.547], [8.015, 0.734, 7.106], [0.844, 2.901, 6.794], [2.684, 1.889, 12.247], [9.223, 9.119, 5.939], [2.683, 10.059, 7.721], [0.941, 3.118, 8.407], [10.275, 9.63, 9.448], [7.619, 8.465, 9.452], [2.395, 0.167, 6.234], [4.35, 6.146, 14.336], [6.486, 10.487, 15.371], [8.362, 2.306, 6.926], [2.778, 0.203, 12.17], [4.749, 7.971, 5.518], [0.517, 7.113, 6.056], [4.431, 6.442, 5.902], [1.908, 2.292, 10.839], [0.293, 8.938, 8.055], [0.901, 4.7, 19.129], [5.069, 9.499, 5.976], [10.186, 7.458, 20.834], [8.313, 2.026, 20.626], [6.119, 9.42, 20.245], [3.762, 9.34, 22.693], [4.879, 7.592, 22.982], [6.244, 0.589, 24.454], [4.832, 7.72, 20.862], [3.76, 5.845, 22.693], [4.877, 0.59, 22.979], [5.1, 5.763, 18.634], [8.461, 3.739, 17.013], [7.543, 9.334, 24.082], [3.762, 2.343, 22.691], [10.278, 0.888, 20.848], [9.012, 5.838, 22.694], [6.288, 2.335, 22.496], [8.687, 0.584, 24.504], [3.07, 4.892, 17.089], [4.515, 6.322, 16.332], [2.294, 9.339, 24.086], [0.804, 2.602, 20.081], [3.438, 4.092, 24.506], [4.461, 3.091, 18.391], [6.953, 9.748, 18.382], [8.687, 4.083, 24.503], [4.877, 4.093, 22.979], [8.692, 7.586, 24.51], [7.539, 2.334, 24.08], [1.97, 9.446, 16.444], [2.611, 6.688, 19.473], [6.66, 2.628, 19.677], [2.292, 2.341, 24.082], [6.194, 6.108, 20.309], [0.996, 4.091, 24.455], [9.014, 9.334, 22.693], [3.241, 4.765, 19.124], [4.41, 9.342, 18.847], [10.131, 7.586, 22.985], [10.127, 4.086, 22.98], [1.043, 9.329, 22.502], [7.542, 5.835, 24.082], [4.895, 4.383, 20.833], [5.473, 9.737, 17.074], [3.443, 7.593, 24.512], [4.733, 2.421, 20.255], [9.35, 2.134, 18.946], [7.727, 5.088, 19.509], [0.929, 0.735, 16.06], [6.29, 9.332, 22.498], [6.25, 7.586, 24.456], [6.643, 3.814, 17.895], [2.783, 7.581, 16.434], [6.246, 4.089, 24.454], [2.291, 5.841, 24.085], [4.794, 0.501, 20.854], [1.038, 2.334, 22.498], [9.802, 3.811, 20.905], [10.082, 2.323, 17.091], [6.29, 5.836, 22.497], [5.612, 7.972, 16.359], [1.04, 5.835, 22.5], [9.972, 6.513, 14.899], [1.35, 2.143, 18.195], [3.438, 0.592, 24.504], [9.011, 2.334, 22.69], [2.742, 3.098, 20.294], [1.0, 7.586, 24.461], [0.996, 0.591, 24.455], [7.685, 0.197, 20.672], [9.733, 5.746, 19.904], [7.335, 7.769, 20.203], [10.128, 0.585, 22.98], [6.04, 4.92, 16.327], [6.36, 1.942, 16.978], [8.097, 4.825, 14.798], [2.829, 2.468, 16.137], [7.301, 2.388, 14.482], [0.301, 8.478, 10.5], [3.625, 10.518, 16.394], [9.686, 6.842, 18.295], [7.025, 9.218, 13.515], [8.14, 0.227, 12.728], [9.363, 9.205, 19.367], [10.169, 5.685, 11.033], [10.279, 0.691, 13.939], [1.368, 9.222, 18.343], [6.495, 2.386, 12.22], [0.862, 5.97, 16.832], [8.861, 3.898, 12.638], [8.83, 1.074, 16.048], [9.677, 7.773, 12.63], [6.734, 7.005, 13.556], [2.778, 8.577, 20.038]]}, "run_times": ["melt and quench of 2 cells with the learned potential PET-MAD, 64 runs (165 atoms): 2,107 to 7,137 s each on 4 vCPUs (AMD EPYC, Intel Xeon).", "r²SCAN relaxation, 128 runs (165 atoms): 450 to 18,720 s each on 16 vCPUs (AMD EPYC, Intel Xeon).", "HSE06 single point, 4 runs (165 atoms): 809 to 3,202 s each on 16 vCPUs (AMD EPYC, Intel Xeon)."]}